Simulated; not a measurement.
{"subject": "Diffusion of one Nb adatom on Al(111)", "series": ["Adatoms on Al(111), in which the adatom changes", "Nb adatoms on metals' close-packed faces, in which the substrate's metal changes"], "substrate": "The cell has Al₆₄ and one adatom, in 11.28 × 11.28 Å at 60°, and is 22.4 Å high. It was cut from the fcc crystal (a = 3.990 Å in r²SCAN+rVV10), with close-packed rows along x, and its lowest 32 atoms are held. The clean slab was relaxed in each semilocal method, also from one random shake, which found nothing lower by over 0.02 eV. No other reconstruction was tried, whatever the real face does.", "method": {"r²SCAN+rVV10": "Plane-wave PAW in the DFT code, with a cutoff of 450 eV (the middle of a smooth one), 3 × 3 k-points centred on Γ, Gaussian smearing of 0.15 eV extrapolated to zero, and a dipole correction. Spin is collinear, with a free moment. Each site and saddle is converged to 0.03 eV/Å on DFT's own forces, and each saddle's DFT curvature along its path is negative or nearly zero, unless a doubt says otherwise. Forces had an SCF tolerance of 1e-6 eV an atom, which is looser than the default. Each energy had the default, and the program's search for lower electronic states.", "PBEsol": "Converged in the same way at its own lattice constant (+0.6%), with a cutoff of 420 eV. Its points began at r²SCAN+rVV10's, and it had no search of its own for other sites or paths.", "RPBE": "Converged in the same way at its own lattice constant (+1.9%), with a cutoff of 420 eV. Its points began at r²SCAN+rVV10's, and it had no search of its own for other sites or paths.", "search": "The learned potential PET-MAD-S v1.6.0, corrected to this case's 39 r²SCAN+rVV10 points, proposed the structures. From 6 unlike places it found 2 sites and traced 3 paths between sites, and 1 exchange with one surface atom, of which DFT followed the lowest if it came within about 0.6 eV of the hops. Every energy here is DFT's, but which sites a saddle joins, and the stability of each point in other directions, rest on that corrected potential.", "left_out": "The energies have no zero-point or thermal part, and no spin–orbit coupling. The cell is neutral, and the surface has no defects but those named."}, "known_errors": ["Against 87 measured barriers on flat faces, mostly of metals, r²SCAN+rVV10's median error is 26% (0.08 eV), more often too high than too low, which misses our mark of 20%. Between cases that share an adatom or a substrate and differ by over 0.1 eV, it has the right order in 169 of 186 pairs, with a mean error of 47% of the mean difference. The measurements have errors too, and those of different laboratories sometimes differ severalfold. On the 67 that all three have, the median errors are 25% in r²SCAN+rVV10, 26% in PBEsol and 19% in RPBE.", "Against 26 measured adsorption energies of metal atoms, nearly all on metals, r²SCAN+rVV10's median error is 26% (0.53 eV; always guessing the measured median gives 15%), and it binds too strongly in 21. That misses our mark of 10%.", "A harder search from other starts, begun on another potential, was made for 24 random cases of this sort. It changed none of 31 barriers by over 0.03 eV, and 2 more had a value in only one of the searches. Rearranged structures are only met by chance, and it met one over 0.1 eV below the usual search's lowest in 1 of those cases. In one its lowest site was 1.6 eV (20%) higher.", "In 15 random cases on flat metals, two more layers with a finer k-mesh and more vacuum changed barriers by a mean of 0.01 eV (2% of their mean size) and at most 0.03 eV, and adsorption energies by a mean of 0.04 eV (1% or less of their mean size) and at most 0.14 eV. In 1 case the larger cell gave no barrier. In one more the two cells' lowest sites were unlike structures, 2.8 eV apart.", "In 11 random cases on flat metals, a wider cell changed barriers by a mean of 0.01 eV (3% of their mean size) and at most 0.07 eV, and adsorption energies by a mean of 0.04 eV (1% of their mean size) and at most 0.11 eV. In one more the two cells' lowest sites were unlike structures, 1.1 eV apart."], "meanings": "An adsorption energy is from the clean slab and the free atom, and is negative where the atom binds. A barrier for hopping is the highest saddle on the lowest route that was found from the adatom's lowest site to a copy of it, less that site's energy. A structure counts as rearranged, and not as a site, if an atom of the slab has left its place, or if the adatom lies over 2 Å below where it would touch the slab from above (by covalent radii). In an exchange the adatom takes a surface atom's place, and that atom becomes the adatom. Its barrier also counts from the lowest site.", "energies_eV": {"barrier for hopping, in the easiest direction": {"r²SCAN+rVV10": 0.149, "PBEsol": 0.113, "RPBE": 0.143}, "barrier for exchange with a surface atom": {"r²SCAN+rVV10": 0.693, "PBEsol": 0.479, "RPBE": 0.421}, "adsorption energy": {"r²SCAN+rVV10": -3.654, "PBEsol": -4.518, "RPBE": -3.599}, "energy after an exchange, from the adatom's lowest site": {"r²SCAN+rVV10": -2.696}}, "agreement_between_methods": ["The barrier for hopping spans 0.036 eV among these 3 methods, or 27% of their mean size.", "The adsorption energy spans 0.919 eV among these 3 methods, or 23% of their mean size.", "Of the easiest hop and exchange, the easiest hop is lower in r²SCAN+rVV10, PBEsol and RPBE.", "They agree on the sign of each energy that more than one of them gives."], "rates_per_second": {"about": "At 25, 100, 250 and 400 °C, for crossing one copy of that saddle from the site that its barrier counts from, by transition-state theory with no tunnelling or recrossing. Every method takes r²SCAN+rVV10's prefactors, which treat the adatom alone, on a held slab, as a quantum harmonic oscillator. The prefactors haven't been checked against measurements, and an error of 0.1 eV in a barrier changes a rate 49-fold at 25 °C and 5.6-fold at 400 °C.", "hopping, in the easiest direction": {"prefactor": "2.5e12, 2.5e12, 2.5e12, 2.5e12 (from vibrations of 2.5, 3.5 and 4.8 THz at the site, and 3.3 and 5.0 THz across the saddle)", "note": "The barrier is under 3 kT from 250 °C in PBEsol, and from 400 °C in r²SCAN+rVV10 and RPBE. The motion is then no longer by separate hops, and the rate is only a scale.", "r²SCAN+rVV10": "7.6e9, 2.4e10, 9.2e10, 1.9e11", "PBEsol": "3.1e10, 7.5e10, 2.0e11, 3.6e11", "RPBE": "9.6e9, 2.9e10, 1.1e11, 2.1e11", "fastest_over_slowest": "4.1, 3.1, 2.2, 1.9"}, "exchange with a surface atom": {"prefactor": "2.5e12, 2.5e12, 2.5e12, 2.5e12 (assumed to be that for hopping in the easiest direction, so these rates may be tenfold off or more)", "r²SCAN+rVV10": "4.9e0, 1.1e3, 5.3e5, 1.6e7", "PBEsol": "2.0e4, 8.5e5, 6.1e7, 6.5e8", "RPBE": "1.9e5, 5.2e6, 2.2e8, 1.8e9", "fastest_over_slowest": "4.0e4, 4.7e3, 4.2e2, 1.1e2"}}, "routes_in_r²SCAN+rVV10": {"barrier for hopping, in the easiest direction": "Routes of this height span the whole plane. On the corrected potential one of them has 2 moves, of 1.7 and 1.1 Å, and advances by (-2.8, 0.0) Å.", "barrier for exchange with a surface atom": "On the corrected potential the Al atom that is pushed out ends 2.8 Å from where the adatom was."}, "sites_and_saddles_in_r²SCAN+rVV10": {"lowest site": {"place": "a bridge", "nearest_neighbours_A": "2 Al at 2.56, 1 Al at 2.76, 1 Al at 2.90", "height_over_the_clean_slab's_outermost_atom_A": 1.86, "most_displaced_atom_of_the_slab": "Al, by 0.33 Å", "adatom's_Hirshfeld_moment_muB": 2.33, "cell's_moment_muB": 2.37, "change_in_the_work_function_eV": -0.52, "atoms_around_the_adatom_A": "Nb 0.00 0.00 0.00; Al 0.95 1.30 -2.00; Al -0.65 -1.47 -1.99; Al -1.89 1.09 -1.69; Al 2.10 -1.21 -1.59; Al -0.56 3.65 -1.83; Al -3.45 -1.34 -1.83"}, "saddle of the hop": {"energy_over_the_lowest_site_eV": 0.149, "place": "0.7 Å from an fcc hollow (above no atom of the second layer)", "nearest_neighbours_A": "1 Al at 2.49, 2 Al at 2.70", "height_over_the_clean_slab's_outermost_atom_A": 1.81, "most_displaced_atom_of_the_slab": "Al, by 0.44 Å", "adatom's_Hirshfeld_moment_muB": 2.37, "cell's_moment_muB": 2.36, "change_in_the_work_function_eV": -0.42, "adatom's_rough_share_of_the_motion_along_the_path": 0.68, "atoms_around_the_adatom_A": "Nb 0.00 0.00 0.00; Al 0.00 1.17 -2.20; Al 1.38 -1.57 -1.71; Al -1.38 -1.57 -1.71; Al 2.66 0.89 -1.55; Al -2.66 0.89 -1.55; Al 1.41 3.47 -1.78; Al -1.41 3.47 -1.78"}, "saddle of the exchange": {"energy_over_the_lowest_site_eV": 0.693, "nearest_neighbours_A": "1 Al at 2.52, 1 Al at 2.54, 1 Al at 2.60, 1 Al at 2.98", "height_over_the_clean_slab's_outermost_atom_A": 1.72, "most_displaced_atom_of_the_slab": "Al, by 1.48 Å, with its neighbours 1 Nb at 2.52, 1 Al at 2.55 Å", "adatom's_Hirshfeld_moment_muB": 1.59, "cell's_moment_muB": 1.64, "change_in_the_work_function_eV": -0.37, "adatom's_rough_share_of_the_motion_along_the_path": 0.17, "atoms_around_the_adatom_A": "Nb 0.00 0.00 0.00; Al -1.97 1.47 -0.53; Al 0.25 -1.67 -1.90; Al 1.66 0.94 -1.77; Al -2.36 -1.13 -1.43; Al 0.04 3.16 -1.56; Al 3.02 -1.52 -1.64; Al 0.10 0.15 -4.01"}, "end of the exchange": {"energy_over_the_lowest_site_eV": -2.696, "nearest_neighbours_A": "1 Al at 2.76, 2 Al at 2.80, 2 Al at 2.81, 4 Al at 2.85, 1 Al at 2.92", "height_over_the_clean_slab's_outermost_atom_A": -0.05, "most_displaced_atom_of_the_slab": "Al, by 2.95 Å, with its neighbours 2 Al at 2.58, 1 Nb at 2.92 Å", "place": "in the place of the atom that it pushed out", "adatom's_Hirshfeld_moment_muB": 0.0, "change_in_the_work_function_eV": 0.1, "atoms_around_the_adatom_A": "Nb 0.00 0.00 0.00; Al -1.33 -0.77 -2.29; Al 1.46 -0.77 -2.26; Al 0.06 1.65 -2.26; Al -2.80 0.19 -0.10; Al -1.23 -2.53 -0.10; Al -1.31 2.53 0.05; Al 1.53 -2.40 0.05; Al 1.46 2.44 0.07; Al 2.85 0.05 0.07; Al -1.88 -1.09 1.94; Al 0.10 -3.27 -2.33; Al -2.78 1.72 -2.33; Al 2.90 1.68 -2.29"}, "other site 1": {"energy_over_the_lowest_site_eV": 0.167, "nearest_neighbours_A": "1 Al at 2.37", "height_over_the_clean_slab's_outermost_atom_A": 1.59, "most_displaced_atom_of_the_slab": "Al, by 0.78 Å", "adatom's_Hirshfeld_moment_muB": 1.57, "cell's_moment_muB": 1.71, "change_in_the_work_function_eV": -0.24, "atoms_around_the_adatom_A": "Nb 0.00 0.00 0.00; Al 0.00 0.00 -2.37; Al -1.35 2.34 -1.35; Al 1.35 2.34 -1.35; Al 2.71 0.00 -1.35; Al -2.71 0.00 -1.35; Al -1.36 -2.35 -1.34; Al 1.35 -2.35 -1.35"}}, "clean_surface": {"work_function_eV": {"r²SCAN+rVV10": 4.14, "PBEsol": 4.09, "RPBE": 3.94}}, "free_atom": {"moment_muB": {"r²SCAN+rVV10": 5.0, "PBEsol": 5.0, "RPBE": 5.0}, "has_fractional_occupations_in": ["PBEsol"]}, "notes_on_the_results": {"doubts": ["The methods give the adatom unlike spins at its lowest site, with 2.3 μB in r²SCAN+rVV10, 0.0 μB in PBEsol and 1.3 μB in RPBE."]}, "run_times": ["r²SCAN+rVV10 relaxation of a bulk metal in the DFT code (1 atoms): 7 s on 8 vCPUs (AMD EPYC).", "r²SCAN+rVV10 relaxation of a clean slab (64 atoms): 74 s on 16 vCPUs (AMD EPYC).", "search for sites and paths on the learned potential PET-MAD-S v1.6.0 (65 atoms): 220 s on 8 vCPUs (Intel Xeon).", "r²SCAN+rVV10 single points that steer the search in the DFT code, 8 runs (65 atoms): 54 to 367 s each on 16 vCPUs (AMD EPYC 9755, Intel Xeon, Intel Xeon 6975P-C).", "search for sites and paths on the learned potential PET-MAD-S v1.6.0, corrected to the DFT points so far, 5 runs (65 atoms): 170 to 387 s each on 8 vCPUs (AMD EPYC, Intel Xeon).", "r²SCAN+rVV10 points that settle a minimum, and its search for lower states, in the DFT code, 3 runs (65 atoms): 260 to 435 s each on 16 vCPUs (Intel Xeon).", "r²SCAN+rVV10 points that settle a saddle, and its search for lower states, in the DFT code, 5 runs (65 atoms): 210 to 580 s each on 16 vCPUs (AMD EPYC, Intel Xeon).", "r²SCAN+rVV10 single point of a clean slab, with the search for lower states, in the DFT code (64 atoms): 85 s on 16 vCPUs (AMD EPYC).", "r²SCAN+rVV10 states of a free atom in the DFT code (1 atoms): 89 s on 8 vCPUs (AMD EPYC).", "r²SCAN+rVV10 single points for the adatom's vibrations in the DFT code, 2 runs (65 atoms): 175 to 273 s each on 16 vCPUs (AMD EPYC, AMD EPYC 9755).", "PBEsol relaxation of a bulk metal in the DFT code (1 atoms): 5 s on 8 vCPUs (AMD EPYC).", "PBEsol relaxation of a clean slab, 2 runs (64 atoms): 7 to 40 s each on 16 vCPUs (AMD EPYC).", "PBEsol single point of a clean slab, with the search for lower states, in the DFT code (64 atoms): 60 s on 16 vCPUs (AMD EPYC).", "PBEsol states of a free atom in the DFT code (1 atoms): 28 s on 8 vCPUs (AMD EPYC).", "PBEsol points that settle a minimum, and its search for lower states, in the DFT code, 2 runs (65 atoms): 263 to 427 s each on 16 vCPUs (Intel Xeon).", "PBEsol points that settle a saddle, and its search for lower states, in the DFT code, 3 runs (65 atoms): 236 to 293 s each on 16 vCPUs (AMD EPYC, Intel Xeon).", "RPBE relaxation of a bulk metal in the DFT code (1 atoms): 6 s on 8 vCPUs (AMD EPYC).", "RPBE relaxation of a clean slab, 2 runs (64 atoms): 7 to 44 s each on 16 vCPUs (AMD EPYC).", "RPBE single point of a clean slab, with the search for lower states, in the DFT code (64 atoms): 57 s on 16 vCPUs (AMD EPYC).", "RPBE states of a free atom in the DFT code (1 atoms): 17 s on 8 vCPUs (AMD EPYC).", "RPBE points that settle a minimum, and its search for lower states, in the DFT code, 2 runs (65 atoms): 161 to 206 s each on 16 vCPUs (Intel Xeon).", "RPBE points that settle a saddle, and its search for lower states, in the DFT code, 3 runs (65 atoms): 209 to 687 s each on 16 vCPUs (Intel Xeon)."]}